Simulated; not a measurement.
{"formula": "AgCuGa2Se4", "space_group": "I-4", "property": "point defect", "of": {"defect": "Sr on Ag's site"}, "method": {"name": "r²SCAN supercell at one k-point, searched from several starting structures in PBEsol, corrected for its size, and set against HSE06's band edges", "program": "VASP 6.6.1, with our DFT code for the band edges and the permittivity, and pydefect 0.10.1 for the correction"}, "notes": ["Charges from +1 to −1 were calculated, in a supercell of 48 atoms whose images lie 10.7 Å apart. There, at one mean-value k-point, away from Γ, VASP relaxed eleven defect structures with PBEsol, and then, with r²SCAN, the best at each charge that the defect held. A relaxation stops, often at its first step in the second functional, once it is predicted to gain under 4 meV more in the first or 8 meV in the second, and that gain is counted. One that runs out of steps may have up to 50 meV left. The size correction (after Kumagai and Oba) uses a static permittivity of 11.4 to 11.9 by axis.", "Only the nearest neighbours are listed, so longer bonds may be left out.", "The remaining notes are on the crystal's structure and ground state.", "r²SCAN puts Cu's and Ag's filled d levels too high, so such a compound's gap is typically 0.6 to 1.1 eV too narrow, and can close."], "caution": "Some of these results are doubtful; see the notes after them.", "structure": {"cell": {"a": 5.785, "c": 11.144}, "sites": [["Ag", "2a", 0, 0, 0], ["Cu", "2c", 0, 0.5, 0.25], ["Ga", "2b", 0, 0, 0.5], ["Ga", "2d", 0, 0.5, 0.75], ["Se", "8g", 0.2352, 0.2361, 0.3682]], "relaxed_in": "r²SCAN", "starting_structure": "a calculated one from the Materials Project"}, "values": {"host_band_gap_eV": 1.31, "stable_charges": [1, 0], "transition_levels": [{"charges": "+1/0", "above_valence_band_eV": 1.3, "below_conduction_band_eV": 0.01, "kind": "shallow donor"}], "formation_energy_with_fermi_level_at_valence_band_top_eV": {"+1": 1.04, "0": 2.33}, "formation_energy_with_fermi_level_in_mid_gap_eV": 1.69, "growth_for_these_energies": {"favours_the_defect": "most", "chemical_potentials_from_elements_at_0_K_eV": {"Sr": -4.32, "Ag": 0.0}, "in_equilibrium_with": ["the phases into which the crystal would decompose, in its place", "elemental Ag", "solid AgGaSe₂ from the Materials Project", "solid SrGa₂Se₄ from the Materials Project"]}}, "ground_state": {"method": "r²SCAN", "program": "our DFT code", "energy_above_hull_meV_per_atom": 11, "magnetic_order": "none"}, "notes_on_the_results": {"notes": ["Aligned by the mean electrostatic potential, HSE06's valence-band top lies 0.52 eV below r²SCAN's, and its conduction-band bottom 0.22 eV above r²SCAN's, whose gap is 0.56 eV with the supercell's settings. Unless it is said below, a deep level stays put while those edges move, so its depth changes by that edge's shift.", "The level (+1/0) is shallow: no deeper state of its electron was found by a search that began in PBEsol, and a hydrogen-like model with a calculated band mass of 0.11 free-electron masses binds it by roughly 0.011 eV.", "At a charge of +1, it has 4 Se at 2.88 to 2.93 Å, where Ag had 4 Se at 2.61 Å, and lies 0.3 Å off the site.", "These energies put the crystal 11 meV per atom above its competing phases of other formulas, which is within the functional's error, so it is taken as level with them, which narrows the chemical potentials' range or fixes them.", "At a charge of −1 the extra electrons spread widely from each of the search's usual starting structures that settled in PBEsol, whose conduction band lies too low. So three distorted starting structures were relaxed again at a k-point where that band lies 0.44 eV higher. The lowest structure that kept those electrons localised was relaxed in r²SCAN at the usual k-point, and kept them there too.", "With the Fermi level at the valence-band top, the formation energy is 4.83 eV at a charge of −1. By these runs that charge is never stable, and in a larger cell the defect may not keep it."], "on_the_method": {"known_error": "Twenty donors' levels were 0.15 eV from measured ones on average, but the seven deeper than 0.1 eV were 0.4 off and the worst 1.4; formation energies were 0.5 eV off for Schottky and Frenkel pairs, nearly all in halides, and a like calculation of neutral oxygen vacancies was 0.8 eV off."}}, "run_times": {"this_property": ["Our DFT code, r²SCAN single point (8 atoms, 4×4×4 k-mesh): 13 s on 4 vCPUs (Intel Xeon).", "Our DFT code, HSE06 single point with band energies (8 atoms, 75 k-points, bands at 1 k-point): 63 s on 16 vCPUs (Intel Xeon).", "Our DFT code, r²SCAN single point with band energies (8 atoms, 5×5×5 k-mesh, bands at 4 k-points): 13 s on 4 vCPUs (Intel Xeon).", "Our DFT code, r²SCAN DFPT Γ-point phonons, permittivity and Born charges with their ground state (8 atoms, 200 k-points, further k-points of its own for the field's response): 2.5 min on 16 vCPUs (AMD EPYC).", "pydefect, finite-size charge corrections, 14 runs: 1 to 3 s each on 4 vCPUs (AMD EPYC), summing to 31 s.", "Its runs, timed or not, include those on the perfect crystal, and any on an element, but not those behind its hull of competing phases."]}}